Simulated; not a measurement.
{"material": "Im-3m Ta(111) on Pmmn RuB₂(100)", "family": "joints between two conductors", "design": {"substrate": "RuB2", "film": "Ta", "fit": 1}, "method": "One abrupt interface between two stoichiometric slabs in vacuum, at 0 K, with the film strained to the substrate. Indices are on the axes of each space group's standard setting. Each crystal was relaxed beforehand in r²SCAN+rVV10 in VASP. The learned potential PET-MAD ranked its faces and endings, and with D3 chose the arrangement, and but for magnetic metals and some other magnets set the film's thinning and inner displacements and each slab's far face, which DFT holds as they are. r²SCAN+rVV10 in our DFT code (PAW, 480 eV, dipole correction) relaxed up to 6 Å on each side of the interface, and the same atoms of each slab alone, for up to three pairs of endings. The values are those of the pair with the highest work of separation less the cost of its two cuts, which is the potential's less what the bare slabs gain in DFT.", "check_against_measurements": {"summary": "The works were compared with published values for 30 pairs. The 6 pairs of solid elements, whose values rest on estimated surface energies, were 0.27 J/m² off (root mean square), but the 24 of a metal on a carbide, nitride or boride, mostly measured as liquid drops and then raised by 28% (the median by which the solid metals' calculated surface energies exceed their liquids' measured surface tensions), were 1.3 J/m² too high on average, and their differences hardly beat predicting none (1.15 against 1.26 J/m²). The work functions of 41 faces, nearly all of elements, were 0.31 eV off, and 0.11 eV too low on average. Works between other compounds, and the distance, are unchecked. About a fifth of the library was added after this comparison: most of its magnets, ordered alloys and semimetals, every crystal of over 24 atoms, and those with Pr, Nd or a noble gas.", "properties": {"work of separation": {"bar": "missed, with an error in a change of 1.18 J/m², against a bar of 0.45 and 1.44 for predicting no change", "least_change_taken_as_resolved": "1.45 J/m²"}, "contact potential": {"bar": "missed, with an error in a change of 0.41 eV, against a bar of 0.30 and 0.82 for predicting no change", "least_change_taken_as_resolved": "0.45 eV"}}}, "warnings": ["Nothing tests how far the two crystals would react in time, or whether this interface could be grown. Other faces, endings or oxygen contents can give very different values."], "substrate": {"formula": "RuB2", "space_group": "Pmmn", "lattice_lengths_A": [2.861, 4.645, 4.038], "face": "(100)", "cells_in_the_ending": 1, "outer_planes_before_relaxing": "RuB₂, RuB₂ at 1.4 Å, RuB₂ at 2.9 Å", "on_the_relaxed_bare_face": "each element's outermost atom lies at a depth of 0.0 Å for B and 0.2 Å for Ru", "bare_work_function_eV": 5.16}, "film": {"formula": "Ta", "space_group": "Im-3m", "lattice_lengths_A": [3.294, 3.294, 3.294], "face": "(111)", "cells_in_the_ending": 1, "outer_planes_before_relaxing": "Ta, Ta at 1.0 Å, Ta at 1.9 Å, Ta at 2.9 Å", "note": "The lattice lengths are the unstrained crystal's, and the bare levels the strained film's.", "bare_work_function_eV": 3.95}, "fit": "2 cells of Ta(111) on 2 of RuB₂(100), with [10-1] along [010], in 37.5 Å² and 74 atoms; the film is strained by +0.1% and −0.3% in the plane and +0.2% along its normal", "values": {"work_of_separation_J_per_m2": 4.73, "shortest_distance_across_A": 2.24, "contact_potential_eV": -1.21}, "standard_errors": {}, "definitions": {"work_of_separation_J_per_m2": "The energy to part the interface into two relaxed slabs, with the film still strained.", "shortest_distance_across_A": "The shortest distance between an atom of the substrate and one of the film.", "contact_potential_eV": "The film's work function less the substrate's, on the bare faces that join."}, "search": ["the learned potential PET-MAD, with D3's dispersion, relaxed 32 placings, and has a work of separation of 5.26 J/m² for this one", "RuB₂ ends, before relaxing and in one cell of its face, in RuB₂, RuB₂ at 1.4 Å, RuB₂ at 2.9 Å"], "other_endings": [], "bonding": "shortest distance across 2.24 Å (Ta–B, the film's atom first); contacts within 1.17 times their covalent radii and 0.7 Å of both atoms' shortest: Ta–B 26.7 per nm² at 2.24–2.88 Å, Ta–Ru 13.3 per nm² at 2.48–3.07 Å", "structure": {"cell_A": [[0.0, 4.645, 0.0], [-8.075, 0.0, 0.0], [0.0, 0.0, 35.84]], "symbols": "Ru B B Ru B B Ru B B Ru B B Ru B B Ru B B Ru B B Ru B B Ru B B Ru B B Ru B B Ru B B Ru B B Ru B B Ru B B Ru B B Ta Ta Ta Ta Ta Ta Ta Ta Ta Ta Ta Ta Ta Ta Ta Ta Ta Ta Ta Ta Ta Ta Ta Ta Ta Ta", "substrate_atoms": 48, "positions_from_the_learned_potential_A": [[-0.58, 0.0, 6.79], [-2.55, 3.81, 6.73], [-2.55, 0.85, 6.73], [-3.38, 2.33, 7.98], [-1.42, 3.22, 8.02], [-1.42, 1.43, 8.02], [-0.59, 0.0, 9.54], [-2.54, 3.74, 9.48], [-2.54, 0.91, 9.47], [-3.42, 2.32, 10.9], [-1.46, 3.24, 10.91], [-1.46, 1.41, 10.92], [-0.64, 0.0, 12.4], [-2.59, 3.72, 12.36], [-2.59, 0.92, 12.36], [-3.47, 2.32, 13.78], [-1.52, 3.23, 13.82], [-1.52, 1.41, 13.82], [-0.71, 4.64, 15.29], [-2.65, 3.71, 15.29], [-2.65, 0.93, 15.29], [-3.6, 2.32, 16.71], [-1.51, 3.15, 16.62], [-1.51, 1.49, 16.62], [-4.62, 0.0, 6.79], [-6.59, 3.81, 6.73], [-6.59, 0.85, 6.73], [-7.42, 2.33, 7.98], [-5.46, 3.22, 8.02], [-5.46, 1.43, 8.02], [-4.63, 0.0, 9.54], [-6.58, 3.74, 9.48], [-6.58, 0.91, 9.47], [-7.46, 2.32, 10.9], [-5.5, 3.24, 10.91], [-5.5, 1.41, 10.92], [-4.65, 0.0, 12.36], [-6.62, 3.74, 12.32], [-6.62, 0.91, 12.32], [-7.49, 2.32, 13.64], [-5.54, 3.24, 13.77], [-5.54, 1.4, 13.77], [-4.71, 4.64, 15.27], [-6.69, 3.74, 15.15], [-6.69, 0.9, 15.15], [-7.63, 2.32, 16.3], [-5.65, 3.25, 16.59], [-5.65, 1.39, 16.59], [-2.45, 0.01, 29.11], [-3.8, 2.33, 28.36], [-5.15, 0.0, 27.62], [-6.5, 2.33, 26.51], [-3.8, 2.33, 25.61], [-5.15, 0.0, 24.65], [-2.46, 0.0, 23.69], [-3.8, 2.33, 22.72], [-5.11, 0.0, 21.73], [-2.45, 0.0, 20.76], [-3.8, 2.32, 19.81], [-5.11, 4.64, 18.57], [-2.49, 4.64, 17.91], [-6.49, 2.33, 29.11], [-7.84, 0.0, 28.36], [-1.11, 2.33, 27.62], [-2.46, 0.0, 26.51], [-7.84, 0.0, 25.61], [-1.11, 2.33, 24.65], [-6.5, 2.32, 23.69], [-7.85, 0.0, 22.75], [-1.16, 2.32, 21.75], [-6.52, 2.33, 21.06], [-7.81, 0.0, 19.85], [-1.17, 2.32, 18.78], [-6.46, 2.32, 18.48]], "relaxed_positions_A": [[-0.58, 0.0, 6.79], [-2.55, 3.81, 6.73], [-2.55, 0.85, 6.73], [-3.38, 2.33, 7.98], [-1.42, 3.22, 8.02], [-1.42, 1.43, 8.02], [-0.59, 0.0, 9.54], [-2.54, 3.74, 9.48], [-2.54, 0.91, 9.47], [-3.42, 2.32, 10.9], [-1.46, 3.24, 10.91], [-1.46, 1.41, 10.92], [-0.62, 0.0, 12.4], [-2.58, 3.72, 12.37], [-2.58, 0.92, 12.37], [-3.46, 2.32, 13.79], [-1.5, 3.23, 13.83], [-1.5, 1.41, 13.83], [-0.68, 4.65, 15.3], [-2.63, 3.72, 15.3], [-2.63, 0.93, 15.3], [-3.54, 2.32, 16.78], [-1.48, 3.17, 16.65], [-1.48, 1.48, 16.65], [-4.62, 0.0, 6.79], [-6.59, 3.81, 6.73], [-6.59, 0.85, 6.73], [-7.42, 2.33, 7.98], [-5.46, 3.22, 8.02], [-5.46, 1.43, 8.02], [-4.63, 0.0, 9.54], [-6.58, 3.74, 9.48], [-6.58, 0.91, 9.47], [-7.46, 2.32, 10.9], [-5.5, 3.24, 10.91], [-5.5, 1.41, 10.92], [-4.64, 0.0, 12.37], [-6.61, 3.73, 12.34], [-6.61, 0.91, 12.34], [-7.48, 2.32, 13.67], [-5.53, 3.24, 13.79], [-5.53, 1.41, 13.79], [-4.68, 4.65, 15.27], [-6.66, 3.75, 15.19], [-6.66, 0.9, 15.19], [-7.58, 2.32, 16.38], [-5.6, 3.29, 16.66], [-5.6, 1.35, 16.66], [-2.4, 0.01, 29.13], [-3.75, 2.33, 28.38], [-5.1, 0.0, 27.64], [-6.45, 2.33, 26.53], [-3.75, 2.32, 25.63], [-5.1, 0.0, 24.66], [-2.41, 0.0, 23.71], [-3.75, 2.32, 22.74], [-5.06, 0.0, 21.81], [-2.42, 0.0, 20.83], [-3.73, 2.32, 19.84], [-5.05, 4.65, 18.69], [-2.47, 4.65, 18.02], [-6.44, 2.33, 29.13], [-7.79, 0.0, 28.38], [-1.06, 2.33, 27.64], [-2.41, 0.0, 26.53], [-7.79, 0.0, 25.63], [-1.06, 2.32, 24.66], [-6.45, 2.32, 23.71], [-7.82, 0.0, 22.77], [-1.1, 2.32, 21.81], [-6.48, 2.32, 21.09], [-7.76, 0.0, 19.87], [-1.09, 2.32, 18.84], [-6.38, 2.32, 18.55]], "largest_force_eV_per_A": 0.054}, "run_times": ["structure search with the learned potential PET-MAD and D3 (74 atoms): 166 s on 16 vCPUs (AMD EPYC).", "r²SCAN+rVV10 relaxation of a slab in our DFT code, 3 runs (26 to 74 atoms): 40 to 122 s each on 16 vCPUs (AMD EPYC, Intel Xeon).", "r²SCAN+rVV10 single point of a slab in our DFT code, 3 runs (26 to 74 atoms): 35 to 151 s each on 16 vCPUs (AMD EPYC, Intel Xeon)."]}